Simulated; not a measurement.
{"step": "SiI* + H* → HI* + Si*", "face": "PtSi(011)", "about": "Part of a network of reactions for the thermal atomic layer deposition of PtSi on itself. The slab was cut from the crystal at rev-vdW-DF2's lattice (a = 5.657, b = 3.626, c = 5.967 Å), and is 8.2 Å thick, with its lowest 50% of atoms held and Si outermost. In rev-vdW-DF2 it had the lowest surface energy of 37 endings of 9 low-index faces that aren't polar, each in its smallest cell, at chemical potentials midway between those of the film's equilibria with its two neighbouring solids. In rev-vdW-DF2's tests of this slab with Cl, CO and an adatom, a finer k-mesh than the energies' moved an energy of adsorption by up to 0.02 eV (1.4%), and more held layers by 0.11 eV (9.7%), where the percentages are of those energies' mean size.", "method": "Plane-wave PAW DFT in our DFT code. rev-vdW-DF2 made the structures and vibrations, from starts that learned potentials proposed, and r²SCAN+rVV10, optB88-vdW and RPBE are single points on those structures. optB88-vdW is close kin to rev-vdW-DF2, so their agreement shows little, and RPBE has no dispersion, so it binds large fragments too weakly. A star marks what is adsorbed. Each fragment is alone in its cell on a clean face, where a film that grows is crowded and rough. Energies are electronic, with no zero-point energy unless they say so. The slab is Pt48Si48, with its lowest 48 atoms held, in a cell of 1.58 nm² by 25 Å, with a dipole correction. Its k-mesh is 2×2 shifted for structures and 2×2 shifted for energies, which are extrapolated from a Gaussian smearing of 0.2 eV. Each energy had a search for lower electronic states. rev-vdW-DF2's also tested for a magnet, and the other methods have spin only where it found one. Reactants and products are each at their lowest found, and apart, from runs that aren't among those timed here.", "search": "The learned potential PET-MAD began 36 scans and 80 guesses with the bonds half made, and refined the lowest. Another learned potential climbed from 32 copies of the lowest tops.", "known_errors": ["Against 9 binding energies of H, O and small molecules on Ru, Rh and Ir, derived from measurements, the mean absolute error was 0.33 eV (29% of the mean size) in rev-vdW-DF2, 0.49 (43%) in r²SCAN+rVV10, 0.33 (29%) in optB88-vdW and 0.29 (25%) in RPBE. In rev-vdW-DF2, all of them were too strong. RPBE's error is mostly that of NH₃ and two alkanes, which it binds too weakly or not at all. In rev-vdW-DF2, 7 differences between them of over 0.2 eV (0.61 on average) were 25% off, and 100% had the right sign. So rev-vdW-DF2 missed our pass mark (0.2 eV and 25%, with differences under 50% off and 85% right in sign). Trends between faces are barely tested. No measured case had a halogen, a precursor or a large ligand, or was on Mo or a compound.", "A random 162 steps were searched again on PET-MAD alone, about three times as hard and from another seed. In rev-vdW-DF2 its top was over 0.1 eV lower (about 14% of a typical barrier) in 24, and that much higher in 11. Only 10 of the lower ones were converged saddles that lead to the products, and those were at most 0.5 eV lower.", "As a test of the program alone, VASP made r²SCAN+rVV10 single points on the same structures for 1099 steps of smaller fragments without spin. Its barriers differed from our DFT code's by a mean 0.004 eV (0.6% of their mean size), and by at most 0.03."], "outcome": "Its barrier is unknown, which doesn't show that the step is slow. DFT converged no saddle on the lowest proposed path, and gave no sound estimate of its top.", "reaction_energy_eV": {"rev-vdW-DF2": 1.72, "r²SCAN+rVV10": 1.84, "optB88-vdW": 1.73, "RPBE": 1.68, "range": "0.16 eV, 9% of their mean size (0.12 eV without RPBE)", "signs": "agree"}, "run_times": ["a search for a fragment's poses with the learned potential PET-MAD (98 atoms): 137 s on 16 vCPUs (AMD EPYC).", "a search for a step's saddles with the learned potential PET-MAD (99 atoms): 3,643 s on 16 vCPUs (Intel Xeon).", "rev-vdW-DF2 search for a saddle and its ends in our DFT code, with the learned potential PET-MAD choosing the steps (99 atoms): 1,536 s on 16 vCPUs (Intel Xeon).", "rev-vdW-DF2 relaxation of a slab in our DFT code (96 atoms): 43 s on 16 vCPUs (AMD EPYC).", "rev-vdW-DF2 single point on a slab in our DFT code, with a search for lower electronic states, 2 runs (96 atoms): 25 to 295 s each on 16 vCPUs (AMD EPYC).", "r²SCAN+rVV10 single point on a slab in our DFT code, with a search for lower electronic states (96 atoms): 137 s on 16 vCPUs (AMD EPYC).", "optB88-vdW single point on a slab in our DFT code, with a search for lower electronic states (96 atoms): 42 s on 16 vCPUs (AMD EPYC).", "RPBE single point on a slab in our DFT code, with a search for lower electronic states (96 atoms): 25 s on 16 vCPUs (AMD EPYC).", "searches for saddles and their ends with a learned potential, and not DFT (99 atoms): 18 s on one shared H100.", "rev-vdW-DF2 relaxation of a held top in our DFT code, with the learned potential PET-MAD choosing the steps (99 atoms): 342 s on 16 vCPUs (AMD EPYC)."]}